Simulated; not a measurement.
{"formula": "MnCO3", "space_group": "R-3c", "property": "the elastic constants, and the bulk, shear and Young's moduli", "method": {"name": "small strains, starting from the crystal as relaxed in r²SCAN", "program": "VASP 6.6.1", "run_in": "r²SCAN", "as_run": ["VASP strained the relaxed crystal, in r²SCAN."], "by_quantity": ["bulk modulus: r²SCAN, Hill's mean"], "in_general": "The cell is strained slightly along each independent direction, its atoms are relaxed, and the elastic constants are read from the stresses, in the ground state's own method and magnetic order. The moduli are Hill's means for a dense polycrystal at 0 K. They say how a perfect crystal gives at first, and nothing of when it yields or breaks. Our DFT code, VASP or ABINIT gives the forces and stresses, and our own scripts fit the constants to them. Outside our DFT code they also relax the atoms, and they correct VASP's stress for its cutoff."}, "notes": ["VASP strained the relaxed crystal, in r²SCAN."], "structure": {"cell": {"a": 4.77, "c": 15.587}, "sites": [["Mn", "6b", 0, 0, 0], ["C", "6a", 0, 0, 0.25], ["O", "18e", 0.2698, 0, 0.25]], "relaxed_in": "r²SCAN", "starting_structure": "a measured one from the Crystallography Open Database"}, "values": {"bulk_modulus_in_GPa": 110, "shear_modulus_in_GPa": 47, "Young's_modulus_in_GPa": 124}, "notes_on_the_results": {"notes": ["Elastic constants in GPa (atoms relaxed under strains of about 1%, x along a and y in the plane of a and b): C₁₁ = 216, C₁₂ = 91.4, C₁₃ = 73.4, C₃₃ = 124, C₄₄ = 42.5, C₁₄ = 16.9.", "A polycrystal, by Hill's mean: bulk modulus 110 GPa, shear modulus 47.3 GPa, Young's modulus 124 GPa, Poisson's ratio 0.31."]}, "run_times": {"this_calculation": ["The learned potential PET-OMat, finite-difference Hessian to precondition DFT's relaxation, 5 runs (10 atoms): 9 to 10 s each on 4 vCPUs (AMD EPYC), summing to 46 s.", "VASP, r²SCAN relaxation in a fixed cell for the elastic constants, 5 runs (10 atoms, 196 k-points, spin-polarised): from 2.9 min (2 steps) to 11 min (3 steps) on 16 vCPUs, summing to 42 min.", "Together these used 11 vCPU-hours."]}}